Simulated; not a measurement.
{"formula": "GdNiB5O10", "space_group": "P2_1/c", "property": "band gap", "method": {"name": "HSE06, without phonons or spin–orbit coupling", "program": "dft", "known_error": "In our tests on 44 magnetic insulators of 3d metals, HSE06 missed the measured gap, mostly an edge of absorption, by 0.7 eV on average, and was usually too wide."}, "notes": ["The least direct gap is taken within one spin.", "HSE06's band edges were sought on its k-mesh, at points where the ground state's bands lie at or near their edges, and where its own levels pointed to a narrower gap. So a place that symmetry doesn't fix is usually taken from those bands, and is only rough.", "Excitations within a partly filled d shell can absorb light far below this gap.", "HSE06 with spin–orbit coupling isn't set up here for magnets.", "Coordinates of k are in the reciprocal axes of the conventional cell.", "The remaining notes are on the crystal's structure and ground state.", "r²SCAN+U can choose the wrong magnetic order, or give one to a crystal that really has none."], "caution": "The crystal's structure or ground state is in some doubt; see the notes after the results.", "structure": {"cell": {"a": 8.533, "b": 7.564, "c": 12.307, "beta": 129.98}, "sites": [["Gd", "4e", 0.0556, 0.1794, 0.2375], ["Ni", "4e", 0.4712, 0.5897, 0.8713], ["B", "4e", 0.0866, 0.6759, 0.6048], ["B", "4e", 0.1556, 0.6017, 0.994], ["B", "4e", 0.2794, 0.0337, 0.0567], ["B", "4e", 0.3413, 0.575, 0.255], ["B", "4e", 0.4767, 0.1881, 0.9107], ["O", "4e", 0.0272, 0.7284, 0.9813], ["O", "4e", 0.0958, 0.1082, 0.9205], ["O", "4e", 0.1187, 0.5562, 0.8743], ["O", "4e", 0.1913, 0.7044, 0.2273], ["O", "4e", 0.2344, 0.5288, 0.6496], ["O", "4e", 0.3143, 0.0925, 0.8], ["O", "4e", 0.3134, 0.5346, 0.1242], ["O", "4e", 0.3299, 0.6236, 0.51], ["O", "4e", 0.4217, 0.1509, 0.4292], ["O", "4e", 0.4558, 0.1518, 0.1385]], "relaxed_in": "r²SCAN+U (U = 2.4 eV on Ni)", "starting_structure": "a measured one from the Crystallography Open Database"}, "values": {"band_gap_eV": 5.23, "gap_type": "between opposite spins", "valence_top_at": "near k = (0, 0.29, 0)", "conduction_bottom_at": "Γ", "least_direct_gap_eV": 5.38, "least_direct_gap_at": "Γ", "band_gap_with_spin_orbit_eV": null, "sizes_of_the_largest_moments_within_atomic_spheres_μB": {"Gd": 6.87, "Ni": 1.74}}, "ground_state": {"method": "r²SCAN+U", "program": "dft", "energy_above_hull_meV_per_atom": 0, "band_gap_eV": 3.95, "magnetic_order": "ferrimagnetic", "kind_of_order_is_decided_in_this_method": false}, "notes_on_the_results": {"notes": ["The valence top is in the minority spin, and the conduction bottom in the other.", "At their nearest, the two edges' k-points lie 0.24 Å⁻¹ apart.", "The remaining notes are on the crystal's structure and ground state.", "The magnetic order is undecided, since the lowest states are too close to rank with confidence."]}, "run_times": {"this_property": ["HSE06 single point with band energies (68 atoms, 12 k-points, bands at 7 k-points, spin-polarised): 92 s on 32 vCPUs (AMD EPYC)."]}}